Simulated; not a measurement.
{"material": "amorphous Si₅₀Ge₃₃Mg₁₇ oxide", "family": "silicate glasses and oxynitrides", "design": {"base": "Si", "second": "Mg", "second_percent": 17, "third": "Ge", "third_percent": 33, "fourth": null, "fourth_percent": 0, "nitrogen": 0}, "nominal_atomic_percent": {"Ge": 11.66, "Mg": 6.01, "O": 64.66, "Si": 17.67}, "method": "The learned potential PET-MAD-S 1.6 cooled 6 melts of about 101 atoms (starting temperature 3600 to 4300 K) at 80 to 95 K/ps, with its pressure corrected to DFT's, to 45% of their starting temperature, and then to 300 K in a few ps. r²SCAN+rVV10 then relaxed each glass's atoms and volume at 0 K. Springs kept the hot anions from pairing. So fast a quench leaves more disorder than a real glass has, and the composition may really crystallise or unmix. VASP then calculated the cells in r²SCAN+rVV10 at one k-point, without spin. A cell counts as relaxed if no force is over 0.15 eV/Å. A learned potential proposes how the ions follow a strain or a field, and directions in which it slides are pinned. That can leave one cell's modulus a fifth too high. The moduli are Voigt's averages, an upper bound. Neighbours are counted within 1.32 times the cation's usual distance to its three nearest anions, and their means are over the cations. The mean bond length averages each kind of bond's median. The formation energy is from the elements' crystals and molecules, whose runs had their own cutoff and k-meshes, with no correction. The electrons' responses are plain r²SCAN's. The spectrum is of independent electrons on a finer mesh, with the empty bands raised by HSE06's shift. Tauc's line is fitted where α is 30,000 to 200,000 per cm, and no gap is given where it ends well below the cells' lowest transitions. The index is at 633 nm, from ε∞ in a finite field, with that spectrum's dispersion.", "check_against_measurements": {"summary": "Against measurements on dense films and bulk glasses of oxides and oxynitrides, this method's mean error, and its root-mean-square error in a change, were: density 1% low and 5% (45 cases); Young's modulus 18% low and 21% (29 cases); index 1% high and 3% (34 cases); dielectric constant κ 3% low and 37% (76 cases); Tauc gap 13% low and 23% (31 cases, and 1 with no value). Over amorphous materials of all sorts, they were 1% high and 2% for 50 bond lengths, and 1% high and 13% for 53 coordination numbers. No formation energy or thermal conductivity was compared.", "properties": {"density": {"bar": "met", "least_change_taken_as_resolved": "12%"}, "Young's modulus": {"bar": "missed, with an error in a change of 21% (23% among films), against a bar of 11% and 64% for predicting no change", "least_change_taken_as_resolved": "26%"}, "refractive index": {"bar": "missed, with an error in a change of 4.1% among films, against a bar of 3.5% and 19% for predicting no change", "least_change_taken_as_resolved": "7%"}, "dielectric constant κ": {"bar": "missed, with an error in a change of 37% (45% among films), against a bar of 15% and 90% for predicting no change", "least_change_taken_as_resolved": "45%"}, "Tauc gap": {"bar": "missed, with an error in a change of 23%, against a bar of 9% and 39% for predicting no change", "least_change_taken_as_resolved": "26%"}, "mean bond length": {"bar": "missed, with an error in a change of 2.7% among films, against a bar of 2% and 22% for predicting no change", "least_change_taken_as_resolved": "4%"}, "mean coordination number": {"bar": "missed, with an error in a change of 13% (15% among films), against a bar of 10% and 69% for predicting no change", "least_change_taken_as_resolved": "17%"}}}, "density_g_per_cm3": {"mean": 3.005, "standard_error": 0.072, "cells": 6}, "youngs_modulus_gpa": {"mean": 69.184, "standard_error": 5.309, "cells": 6}, "refractive_index": {"mean": 1.569, "standard_error": 0.016, "cells": 4}, "static_dielectric_constant": {"mean": 5.781, "standard_error": 0.326, "cells": 4}, "tauc_gap_ev": {"mean": 5.135, "standard_error": 0.068, "cells": 4}, "mean_coordination": {"mean": 4.229, "standard_error": 0.024, "cells": 6}, "mean_bond_length_angstrom": {"mean": 1.748, "standard_error": 0.002, "cells": 6}, "formation_energy_ev_per_atom": {"mean": -2.511, "standard_error": 0.012, "cells": 6}, "reuss_lower_bound_on_youngs_modulus_gpa": 61.584, "neighbours": {"Ge": {"O": {"number": 4.31, "median_distance_angstrom": 1.763}}, "Mg": {"O": {"number": 4.694, "median_distance_angstrom": 2.042}}, "O": {"Ge": {"number": 0.781, "median_distance_angstrom": 1.763}, "Mg": {"number": 0.431, "median_distance_angstrom": 2.042}, "Si": {"number": 1.097, "median_distance_angstrom": 1.623}}, "Si": {"O": {"number": 4.019, "median_distance_angstrom": 1.623}}}, "spectrum": {"note": "Near and below the gap it includes the defect states that so fast a quench leaves.", "photon_energy_ev": [4.1, 4.6, 5.1, 5.6, 6.1, 6.6, 7.1, 7.6, 8.1], "epsilon_2": [0.0, 0.002, 0.022, 0.067, 0.158, 0.293, 0.517, 0.681, 0.813]}, "notes_on_the_results": {"remarks": ["HSE06's highest filled and lowest empty levels at Γ, which may be a defect's, lie 4.58, 4.46, 4.44, 4.47 eV apart in the cells. It puts the six levels on each side of the gap 1.31 eV further apart, on average, than r²SCAN does.", "Tauc's line is fitted to the cells' mean r²SCAN spectrum of independent electrons, raised by that much, where α is 30,000 to 200,000 cm⁻¹. α first reaches 10,000 cm⁻¹ at 5.55 eV and 100,000 cm⁻¹ at 7.05 eV.", "The cells' own indices are 1.534, 1.566, 1.612, 1.565, and those cells' mean density is 2.964 g/cm³."]}, "run_times": ["melt and quench on the learned potential PET-MAD-S 1.6 (with VASP's single points, to correct its pressure), 6 runs (99 to 102 atoms): 3,163 to 7,877 s each on 4 vCPUs (AMD EPYC, Intel Xeon).", "r²SCAN+rVV10 relaxation in VASP, 6 runs (99 to 102 atoms): 500 to 1,490 s each on 16 vCPUs (AMD EPYC, Intel Xeon).", "r²SCAN response to a field in VASP, 4 runs (99 to 102 atoms): 1,057 to 1,575 s each on 16 vCPUs (AMD EPYC, Intel Xeon).", "r²SCAN response to a field in VASP (again, by damped steps, as the Born charges had missed their sum rule), 3 runs (102 atoms): 1,333 to 1,842 s each on 16 vCPUs (AMD EPYC).", "r²SCAN+rVV10 force constants in VASP, 4 runs (99 to 102 atoms): 753 to 1,124 s each on 16 vCPUs (AMD EPYC, Intel Xeon).", "r²SCAN+rVV10 elastic constants in VASP, 6 runs (99 to 102 atoms): 1,227 to 3,264 s each on 16 vCPUs (AMD EPYC, Intel Xeon).", "HSE06 levels in VASP, 4 runs (99 to 102 atoms): 122 to 194 s each on 16 vCPUs (AMD EPYC, Intel Xeon).", "r²SCAN optical spectrum in VASP, 4 runs (99 to 102 atoms): 383 to 759 s each on 16 vCPUs (AMD EPYC)."]}